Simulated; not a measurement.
{"formula": "Ca3LaRh8", "space_group": "R3m", "property": "relaxed structure and formation energy", "method": {"name": "r²SCAN", "program": "dft", "known_error": "On alloys and other crystals with few anions or none in our tests, it missed measured formation enthalpies by 0.05 eV per atom and volumes by 1.5% on average. Its competing phases and elements may have used any of our builds. Put on one zero, their energies agreed within 0.13 meV per atom in nine of ten, but about one magnetic run in fifty ended in another state."}, "notes": ["A learned potential took the relaxation's first steps, and DFT finished it. No distortion of lower symmetry was looked for, except any that an order of spins or orbitals brings, so the crystal may be unstable against one.", "The hull is built from a list of measured and predicted phases of these elements, in the same method. Most of those were relaxed by a learned potential and then loosely by DFT, which in a few left the potential's cell as it was.", "In our tests the cohesive energies of 22 transition metals missed by 0.4 eV per atom on average, and a compound carries its elements' errors in proportion.", "The states at the Fermi level are averaged over about 0.1 eV.", "A label such as Ca1 counts that element's sites, in the structure's order.", "The formation energy is relative to fcc Ca, double hcp La and fcc Rh.", "Our list of phases has no other structure of this formula, so none was compared."], "values": {"formation_energy_eV_per_atom": -0.516, "energy_above_hull_meV_per_atom": 4, "cohesive_energy_eV_per_atom": 4.99, "band_gap_eV": 0.0, "states_at_fermi_level_per_eV_per_atom": 0.91, "unenhanced_sommerfeld_coefficient_mJ_per_K2_per_mol_of_atoms": 2.15, "density_g_per_cm3": 8.35, "volume_Å3_per_atom": 17.93, "magnetic_order": "none", "dimensions_of_bonding": 3, "is_polar": true, "nearest_neighbours_Å": {"Rh–Rh": 2.66, "Ca–Rh": 3.07, "La–Rh": 3.13}, "neighbours": {"Ca1": "12 Rh (6 at 3.11, 3 at 3.14 and 3 at 3.19 Å), 1 Ca at 3.22 Å and 3 La at 3.29 Å", "Ca2": "12 Rh (3 at 3.11 and 9 at 3.13 Å) and 4 Ca (1 at 3.22 and 3 at 3.25 Å)", "Ca3": "12 Rh (3 at 3.07, 3 at 3.12 and 6 at 3.15 Å), 3 Ca at 3.25 Å and 1 La at 3.31 Å", "La": "12 Rh (9 at 3.13 and 3 at 3.15 Å) and 4 Ca (3 at 3.29 and 1 at 3.31 Å)", "Rh1": "6 Rh (3 at 2.67 and 3 at 2.69 Å), 3 La at 3.13 Å and 3 Ca at 3.14 Å [icosahedron]", "Rh2": "6 Rh at 2.66 Å and 6 Ca (3 at 3.12 and 3 at 3.13 Å) [icosahedron]", "Rh3": "6 Rh (1 at 2.66, 3 at 2.67 and 2 at 2.68 Å), 5 Ca (1 at 3.07, 2 at 3.11 and 2 at 3.13 Å) and 1 La at 3.15 Å [icosahedron]", "Rh4": "6 Rh (1 at 2.66, 4 at 2.67 and 1 at 2.69 Å), 4 Ca (1 at 3.11, 2 at 3.15 and 1 at 3.19 Å) and 2 La at 3.13 Å [icosahedron]"}, "lowest_mixture_of_other_formulas": [{"formula": "CaLaRh4", "space_group": "F-43m", "share_of_atoms": 0.5, "formation_energy_eV_per_atom": -0.591, "structure_is_from": "Alexandria"}, {"formula": "CaRh2", "space_group": "P6_3/mmc", "share_of_atoms": 0.5, "formation_energy_eV_per_atom": -0.448, "structure_is_by_analogy": true}], "energy_above_that_mixture_meV_per_atom": 4}, "structure": {"cell": {"a": 5.342, "c": 26.12}, "sites": [["Ca", "3a", 0, 0, 0], ["Ca", "3a", 0, 0, 0.1231], ["Ca", "3a", 0, 0, 0.4955], ["La", "3a", 0, 0, 0.6224], ["Rh", "3a", 0, 0, 0.3105], ["Rh", "3a", 0, 0, 0.8101], ["Rh", "9b", 0.1664, 0.8336, 0.394], ["Rh", "9b", 0.1667, 0.8333, 0.893]], "relaxed_in": "r²SCAN", "before_relaxation": {"source": "a calculated one from the Alexandria database", "space_group": "R3m", "cell": {"a": 5.376, "c": 26.446}, "sites": [["Ca", "3a", 0, 0, 0], ["Ca", "3a", 0, 0, 0.1228], ["Ca", "3a", 0, 0, 0.4953], ["La", "3a", 0, 0, 0.6221], ["Rh", "3a", 0, 0, 0.3103], ["Rh", "3a", 0, 0, 0.81], ["Rh", "9b", 0.1666, 0.8334, 0.3936], ["Rh", "9b", 0.1666, 0.8334, 0.893]]}}, "notes_on_the_results": {"notes": ["The relaxed crystal is itself among the listed phases, one from Alexandria.", "No lower state came from starting with parallel or opposed spins."]}, "run_times": {"relaxation_and_ground_state": ["The learned potential PET-MAD, first guess at the structure, which DFT may not use (12 atoms): 10 s on 4 vCPUs (Intel Xeon).", "r²SCAN single point, 21 runs (12 atoms): from 18 s (196 k-points, light settings) to 45 s (196 k-points, spin-polarised, light settings) on 4 vCPUs (AMD EPYC), summing to 12 min.", "r²SCAN single point, 2 runs (12 atoms, 196 k-points, spin-polarised, light settings): 21 to 22 s each on 16 vCPUs.", "r²SCAN relaxation (12 atoms, 196 k-points, 4 steps): 11 s on 16 vCPUs (AMD EPYC).", "r²SCAN single point with band energies (12 atoms, 242 k-points, bands at 98 k-points): 18 s on 16 vCPUs (AMD EPYC).", "Together these used 70 vCPU-minutes."]}}